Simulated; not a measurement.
{"formula": "HfTaGe", "space_group": "Pnma", "property": "Bader charges", "method": {"name": "r²SCAN, with Bader's analysis of the density", "program": "our DFT code", "known_error": "In our tests on over 100 crystals, our DFT code's and VASP's mean charges of an element differed by 0.01 e in the median, and by about 0.3 e at most, in perchlorates, where our DFT code's match a calculation with all the electrons."}, "notes": ["A Bader charge is not an oxidation state: in a salt it's usually smaller, and in an alloy it also counts how the atoms share the space.", "Our own script averages the atoms' charges, and gives any maximum of the density on a bond between two like atoms of a non-metal or metalloid to those atoms.", "Electrons between the atoms, as in an electride, count as an atom's unless the density has a maximum there.", "The values leave out spin–orbit coupling."], "values": {"mean_charges_e": {"Hf": 1.37, "Ta": 0.25, "Ge": -1.63}, "mean_basin_volumes_Å3": {"Hf": 15.2, "Ta": 18.3, "Ge": 20.8}}, "structure": {"cell": {"a": 7.002, "b": 3.635, "c": 8.525}, "sites": [["Hf", "4c", 0.0463, 0.25, 0.1649], ["Ta", "4c", 0.1316, 0.25, 0.5583], ["Ge", "4c", 0.2509, 0.25, 0.857]], "relaxed_in": "r²SCAN", "starting_structure": "a calculated one, made by putting other elements into a structure from the Materials Project or the Crystallography Open Database and relaxing it with the learned potential PET-OMat"}, "ground_state": {"method": "r²SCAN", "program": "our DFT code", "energy_above_hull_meV_per_atom": 0, "magnetic_order": "none"}, "run_times": {"this_property": ["Our DFT code, r²SCAN single point with Bader charges (12 atoms, 400 k-points): 45 s on 4 vCPUs (AMD EPYC)."]}}